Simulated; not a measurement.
{"formula": "Sr2CuAu2", "space_group": "Immm", "property": "plasma frequency and Fermi velocity", "method": {"name": "r²SCAN", "program": "The DFT code and BoltzTraP2 26.3.1", "known_error": "In our tests on 28 metals, its plasma frequencies missed the measured ones by 13% in the median and were mostly too high, most of all in the magnets Fe and FeSn, at 1.7 and 2.6 times the measured."}, "notes": ["BoltzTraP2 interpolated the bands from 1926 irreducible k-points. The sums over the Fermi surface are at 300 K, without spin–orbit coupling. The plasma frequency is Drude's, unscreened. All electrons are taken to have one mean free path λ, which isn't calculated. Correlations that make electrons heavier are left out."], "values": {"plasma_frequency_eV": 4.61, "rms_fermi_velocity_1e5_m_per_s": 6.75, "resistivity_times_mean_free_path_1e-16_ohm_m2": 16.6, "lowest_plasma_frequency_eV": 3.6, "highest_plasma_frequency_eV": 5.41, "resistivity_times_mean_free_path_along_best_axis_1e-16_ohm_m2": 12.2, "resistivity_times_mean_free_path_along_worst_axis_1e-16_ohm_m2": 26.3}, "structure": {"cell": {"a": 4.309, "b": 6.373, "c": 9.239}, "sites": [["Sr", "4i", 0, 0, 0.3033], ["Cu", "2b", 0, 0.5, 0.5], ["Au", "4g", 0, 0.2442, 0]], "relaxed_in": "r²SCAN", "starting_structure": "a calculated one from the Open Quantum Materials Database"}, "ground_state": {"method": "r²SCAN", "program": "dft", "energy_above_hull_meV_per_atom": 113, "magnetic_order": "none"}, "notes_on_the_results": {"notes": ["The plasma frequency is 5.41 eV along b, 4.64 along a and 3.60 along c, with a root mean square of 4.61. On their own k-mesh, these sums have 0.45 states per eV and atom at the Fermi level.", "The resistivity times λ is 12.2 × 10⁻¹⁶ Ω m² along b, 16.4 along a and 26.3 along c, with a harmonic mean of 16.6."]}, "run_times": {"this_property": ["r²SCAN single point with band energies, 2 runs (5 atoms, 360 k-points): 26 s (bands at 102 k-points) and 37 s (bands at 268 k-points) on 4 vCPUs (Intel Xeon).", "r²SCAN single point with band energies, 6 runs (5 atoms, 360 k-points): from 10 s to 21 s (both of those: bands at 963 k-points) on 16 vCPUs (Intel Xeon), summing to 92 s.", "BoltzTraP2, band interpolation and Boltzmann transport, 4 runs (5 atoms, 4 bands): from 8 s (102 irreducible k-points) to 22 s (1,926 irreducible k-points) on 4 vCPUs (AMD EPYC), summing to 50 s.", "Together these used 32 vCPU-minutes."]}}